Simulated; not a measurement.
{"material": "amorphous SiO₂/largely crystalline HfO₂ with an oxide layer of 75% Sn and 25% Nd", "family": "dipole layers between amorphous silica and largely crystalline hafnia", "design": {"dopant": "Sn", "codopant": "Nd", "share": 25}, "added_cations_1e14_per_cm2": {"Nd": 1.81, "Sn": 5.44}, "method": "Learned potentials made this structure. NEP89 quenched the two films, and PET-MAD relaxed them, and then, with every mass set to 25 u, melted the middle of the stack at 5000 K, held it at 3200 K for 4.5 ps, cooled it to 1400 K in 9 ps and then to 100 K, and relaxed it. r²SCAN in our DFT code at 500 eV (PAW, Γ point, dipole correction) then relaxed it for up to 12 steps, towards 0.12 eV/Å. Atoms tagged 0 stayed where the potentials put them, and those tagged 2 moved as one body. The undoped stacks' and crystalline oxides' values were calculated beforehand in our DFT code, with the same PAW files. A threshold shift is the vacuum step of a blank, which is the same stack with a layer of HfO₂, less this stack's. The learned potential is poor for open 4f shells, so it melted La in place of Nd, and only the DFT relaxation tells the two apart. There Nd is trivalent, with its 4f electrons held in the core, so their levels are left out of the gap.", "check_against_measurements": "This method missed its check: for six elements, differences between mean shifts were 0.32 V off, where 0.25 was allowed and predicting no change gives 0.44. That supports a large change's direction, and not its size. The other quantities are unchecked. No measured shift was compared for Nd. No measured shift was compared for Sn.", "limits": "There is no silicon channel, gate metal or fixed charge, and the layer was put at the interface by hand. The potentials have no explicit long-range electrostatics. PET-MAD's energies favour large dipoles more than r²SCAN's do, so it probably exaggerates differences between layers. The slab's free faces can set its gap. The melt's height is fixed by an assumed volume for each oxide, which the added thickness mostly repeats.", "note": "This is one small glass. Its step scatters from glass to glass by 0.6 to 1.2 V, depending on the layer, so only the mean of many is a prediction. A state's shares are as our DFT code divides it among the atoms, and another division would give other shares.", "caution": "Some of these results are doubtful; see the notes after them.", "zero_of_the_shifts": "The blank only adds HfO₂ to HfO₂, which should shift nothing, yet its vacuum step lies 0.26 ± 0.05 V from that of the stack with no layer, for an unknown cause. So the zero of these shifts is unsure by about that much, and those from the blank were mostly more negative than the measured ones. This layer's mean shift is negative from the blank and positive from the stack with no layer, so the calculation doesn't show which way it moves a threshold.", "threshold_shift_of_all_cells_V": {"mean": -0.174, "standard_error": 0.07, "cells": 122, "mean_from_the_stack_with_no_layer": 0.072}, "r2SCAN": {"vacuum_step_hafnia_less_silica_eV": -0.289, "slab_gap_eV": 2.26, "highest_filled_state_shares": {"O": 0.94, "Si": 0.0, "Hf": 0.06, "Sn": 0.0, "Nd": 0.0}, "lowest_empty_state_shares": {"O": 0.61, "Si": 0.05, "Hf": 0.02, "Sn": 0.31, "Nd": 0.01}, "threshold_shift_V": -1.304, "largest_force_left_eV_per_angstrom": 0.36, "dopants": {"Nd": {"effective_coordination_number": 4.86, "oxygen_bond_angstrom": 2.343, "share_of_its_oxygens_on_Si": 0.18, "share_of_its_oxygens_on_Hf": 0.73}, "Sn": {"effective_coordination_number": 4.33, "oxygen_bond_angstrom": 1.976, "share_of_its_oxygens_on_Si": 0.43, "share_of_its_oxygens_on_Hf": 0.33}}, "Si_O_Si_bridges": 43, "oxygens_on_one_Si": 10, "O_O_bonds": 0}, "structure_from_the_learned_potentials": {"cell_angstrom": [10.5, 10.5, 29.0], "elements": "O O O Si O Si O Si O O O Si Si O Si O Si O O Si O O O Si Si O O O Si Si O Si O Si O Si O Si O Si O O Si O Si O O O O Si O O O O O O O O O O Si O Si O Si O O O O O Si O O O O O Hf O Hf Hf Hf Hf O O O O Hf O O Hf O O Hf O O Hf O O Hf O O O Hf O O O O Hf O Hf Hf O O O Hf O Hf O Hf O Hf O O Hf O O O O O O O O O O Hf Hf O Hf O Hf O O Hf O O O O Sn O Nd O O Sn O O Sn O O Sn O O O Sn Sn Nd O O", "tags": "00010110010111000001011011011100011010101001101101001010110000110101000111112111221121212222221222112111212122122211121211122221211211212212211211111111111111111111111", "positions_angstrom": [[5.747, 2.725, 7.503], [1.735, 3.892, 5.535], [0.318, 4.396, 7.681], [6.125, 3.252, 9.003], [6.294, 5.914, 7.363], [4.746, 5.043, 11.156], [1.741, 3.719, 10.084], [0.259, 4.372, 6.054], [9.318, 0.576, 5.273], [6.285, 5.316, 11.86], [5.131, 6.697, 5.267], [9.024, 0.17, 11.061], [0.922, 4.816, 9.149], [2.59, 1.762, 11.841], [8.843, 1.992, 5.933], [10.344, 5.91, 5.65], [7.461, 5.685, 8.465], [9.013, 8.357, 5.913], [1.593, 8.544, 7.637], [6.473, 9.257, 10.89], [6.5, 4.325, 5.312], [5.499, 8.902, 9.696], [9.961, 9.875, 12.108], [5.953, 2.95, 5.914], [1.575, 7.755, 9.048], [6.621, 7.985, 11.933], [3.918, 0.04, 8.5], [10.239, 5.317, 10.161], [10.362, 6.666, 11.078], [4.142, 8.946, 8.84], [9.634, 3.344, 5.443], [9.035, 6.769, 6.115], [1.346, 0.962, 8.305], [2.204, 3.342, 11.642], [5.857, 2.521, 12.646], [6.416, 5.857, 5.734], [0.244, 7.872, 9.996], [2.049, 9.017, 6.154], [6.323, 2.015, 10.037], [10.226, 0.905, 8.336], [7.214, 6.558, 9.793], [4.352, 7.884, 7.606], [3.193, 3.701, 6.263], [1.836, 6.153, 8.873], [7.282, 6.557, 11.402], [0.735, 9.336, 5.297], [2.877, 8.442, 9.762], [2.391, 9.298, 12.403], [9.304, 1.963, 7.502], [6.545, 1.555, 11.586], [8.743, 6.346, 7.688], [9.842, 10.011, 7.609], [7.379, 8.24, 18.154], [4.4, 3.028, 5.35], [7.953, 9.641, 10.373], [3.531, 5.275, 6.744], [5.063, 4.287, 9.731], [3.608, 4.17, 11.954], [7.236, 1.981, 5.598], [2.794, 10.474, 6.262], [9.833, 9.723, 6.009], [7.792, 6.409, 5.16], [1.204, 1.267, 15.885], [8.135, 1.295, 11.839], [3.943, 6.858, 6.37], [9.851, 0.906, 9.903], [7.516, 4.09, 8.782], [8.872, 6.684, 11.818], [2.828, 7.73, 5.556], [3.059, 2.506, 7.385], [2.815, 0.906, 7.614], [5.895, 0.02, 11.772], [2.028, 0.328, 19.716], [2.272, 2.731, 20.195], [0.188, 2.894, 18.194], [0.645, 8.048, 17.924], [0.432, 5.648, 23.41], [2.498, 6.066, 15.869], [9.161, 4.145, 18.624], [0.466, 1.71, 19.675], [2.183, 8.312, 22.305], [7.43, 5.649, 23.41], [8.362, 3.528, 13.606], [3.745, 8.02, 18.269], [7.432, 6.901, 21.827], [6.092, 10.451, 16.626], [9.181, 8.312, 22.308], [5.646, 2.756, 20.209], [7.429, 4.177, 22.022], [5.678, 3.061, 22.312], [0.43, 9.427, 22.023], [9.179, 4.501, 23.837], [7.432, 0.396, 23.416], [7.429, 1.65, 21.835], [10.176, 5.373, 15.056], [0.431, 0.396, 23.417], [5.685, 9.749, 23.838], [2.181, 4.499, 23.84], [0.692, 6.514, 16.26], [5.848, 0.249, 19.464], [7.434, 9.43, 22.019], [5.652, 5.432, 20.036], [7.496, 6.809, 19.69], [9.174, 0.458, 19.208], [5.676, 1.693, 23.789], [5.674, 8.013, 20.08], [2.179, 6.941, 23.778], [0.42, 6.701, 19.688], [5.681, 6.944, 23.78], [3.93, 5.648, 23.408], [5.825, 4.102, 18.538], [3.927, 4.175, 22.02], [9.179, 9.748, 23.841], [9.182, 1.691, 23.789], [4.459, 6.296, 15.846], [9.222, 5.489, 20.11], [5.525, 9.115, 18.177], [2.178, 1.689, 23.791], [2.178, 9.303, 18.473], [5.678, 4.503, 23.834], [3.862, 1.52, 19.662], [5.441, 7.945, 16.306], [2.683, 1.879, 15.747], [2.179, 3.058, 22.315], [0.43, 6.9, 21.825], [3.931, 6.901, 21.825], [2.183, 9.746, 23.836], [7.494, 2.8, 18.296], [9.183, 6.942, 23.782], [9.185, 2.806, 20.27], [2.037, 8.192, 20.185], [0.43, 1.648, 21.833], [2.162, 5.674, 19.685], [3.771, 0.044, 17.872], [9.179, 3.061, 22.314], [3.924, 6.514, 19.675], [3.928, 1.65, 21.833], [5.684, 8.312, 22.306], [4.564, 5.485, 17.716], [3.933, 0.396, 23.416], [3.935, 9.428, 22.022], [7.473, 5.345, 18.186], [7.451, 1.442, 19.755], [0.431, 4.176, 22.023], [5.755, 5.314, 14.719], [4.085, 6.512, 11.081], [0.003, 2.292, 15.512], [10.207, 3.694, 14.168], [1.159, 0.338, 14.41], [6.113, 9.187, 14.595], [4.396, 2.581, 18.024], [1.074, 6.68, 12.168], [4.574, 1.341, 16.393], [4.097, 7.493, 13.999], [9.204, 8.02, 20.111], [2.938, 7.417, 12.439], [8.463, 9.724, 14.955], [0.913, 0.216, 17.087], [10.145, 9.509, 14.006], [5.856, 2.715, 15.754], [0.327, 8.176, 15.194], [10.401, 5.641, 17.89], [6.506, 3.62, 14.181], [2.867, 0.463, 13.277], [9.173, 9.452, 17.493], [1.022, 3.672, 12.703], [4.404, 0.321, 14.469]]}, "structure_after_r2SCAN": {"cell_angstrom": [10.5, 10.5, 29.0], "elements": "O O O Si O Si O Si O O O Si Si O Si O Si O O Si O O O Si Si O O O Si Si O Si O Si O Si O Si O Si O O Si O Si O O O O Si O O O O O O O O O O Si O Si O Si O O O O O Si O O O O O Hf O Hf Hf Hf Hf O O O O Hf O O Hf O O Hf O O Hf O O Hf O O O Hf O O O O Hf O Hf Hf O O O Hf O Hf O Hf O Hf O O Hf O O O O O O O O O O Hf Hf O Hf O Hf O O Hf O O O O Sn O Nd O O Sn O O Sn O O Sn O O O Sn Sn Nd O O", "tags": "00010110010111000001011011011100011010101001101101001010110000110101000111112111221121212222221222112111212122122211121211122221211211212212211211111111111111111111111", "positions_angstrom": [[5.747, 2.725, 7.503], [1.735, 3.892, 5.535], [0.318, 4.396, 7.681], [6.12, 3.268, 8.993], [6.294, 5.914, 7.363], [4.745, 5.143, 11.082], [1.87, 3.75, 9.934], [0.259, 4.372, 6.054], [9.318, 0.576, 5.273], [6.305, 5.342, 11.787], [5.131, 6.697, 5.267], [9.001, 0.137, 10.98], [0.961, 4.829, 9.111], [2.748, 1.83, 11.639], [8.843, 1.992, 5.933], [10.344, 5.91, 5.65], [7.461, 5.685, 8.465], [9.013, 8.357, 5.913], [1.593, 8.544, 7.637], [6.48, 9.272, 10.806], [6.5, 4.325, 5.312], [5.466, 8.858, 9.677], [9.862, 9.709, 11.951], [5.953, 2.95, 5.914], [1.551, 7.758, 9.033], [6.719, 8.039, 11.88], [3.918, 0.04, 8.5], [10.265, 5.278, 10.123], [10.368, 6.657, 10.993], [4.112, 8.942, 8.837], [9.634, 3.344, 5.443], [9.035, 6.769, 6.115], [1.346, 0.962, 8.305], [2.314, 3.383, 11.488], [5.882, 2.567, 12.522], [6.416, 5.857, 5.734], [0.168, 7.859, 9.888], [2.049, 9.017, 6.154], [6.339, 2.001, 9.969], [10.226, 0.905, 8.336], [7.225, 6.591, 9.763], [4.352, 7.884, 7.606], [3.193, 3.701, 6.263], [1.841, 6.176, 8.821], [7.322, 6.585, 11.369], [0.735, 9.336, 5.297], [2.84, 8.449, 9.748], [2.457, 9.498, 12.187], [9.304, 1.963, 7.502], [6.558, 1.551, 11.516], [8.743, 6.346, 7.688], [9.842, 10.011, 7.609], [7.445, 8.349, 17.725], [4.4, 3.028, 5.35], [7.906, 9.704, 10.194], [3.531, 5.275, 6.744], [5.075, 4.336, 9.68], [3.661, 4.245, 11.896], [7.236, 1.981, 5.598], [2.794, 10.474, 6.262], [9.833, 9.723, 6.009], [7.792, 6.409, 5.16], [1.191, 1.431, 15.48], [8.135, 1.244, 11.813], [3.943, 6.858, 6.37], [9.862, 0.938, 9.893], [7.516, 4.09, 8.782], [8.905, 6.66, 11.77], [2.828, 7.73, 5.556], [3.059, 2.506, 7.385], [2.815, 0.906, 7.614], [5.904, 0.02, 11.7], [2.147, 0.493, 19.184], [2.372, 2.905, 19.67], [0.312, 3.025, 17.673], [0.813, 8.147, 17.307], [0.542, 5.847, 22.881], [2.673, 5.906, 15.319], [9.282, 4.294, 18.094], [0.573, 1.869, 19.178], [2.293, 8.512, 21.777], [7.541, 5.848, 22.881], [8.399, 3.724, 13.249], [3.827, 8.143, 17.699], [7.543, 7.1, 21.298], [6.306, 10.682, 16.222], [9.291, 8.511, 21.78], [5.77, 2.954, 19.672], [7.54, 4.376, 21.494], [5.789, 3.26, 21.784], [0.541, 9.627, 21.494], [9.29, 4.7, 23.309], [7.543, 0.596, 22.887], [7.539, 1.85, 21.306], [10.177, 5.611, 14.638], [0.542, 0.595, 22.888], [5.796, 9.949, 23.309], [2.292, 4.698, 23.311], [0.955, 6.574, 15.77], [5.943, 0.431, 18.997], [7.544, 9.629, 21.49], [5.833, 5.608, 19.512], [7.584, 6.893, 19.177], [9.278, 0.639, 18.809], [5.786, 1.892, 23.26], [5.709, 8.193, 19.572], [2.29, 7.14, 23.249], [0.564, 6.831, 19.177], [5.791, 7.143, 23.251], [4.04, 5.848, 22.88], [5.939, 4.228, 17.994], [4.038, 4.375, 21.491], [9.289, 9.947, 23.312], [9.293, 1.89, 23.26], [4.579, 6.513, 15.469], [9.319, 5.673, 19.571], [5.63, 9.273, 17.736], [2.289, 1.888, 23.262], [2.296, 9.451, 17.938], [5.789, 4.702, 23.306], [3.933, 1.686, 19.187], [5.632, 8.136, 15.928], [2.732, 1.901, 15.173], [2.289, 3.258, 21.786], [0.541, 7.1, 21.296], [4.042, 7.1, 21.296], [2.294, 9.946, 23.307], [7.617, 2.941, 17.753], [9.294, 7.141, 23.253], [9.295, 3.014, 19.735], [2.122, 8.38, 19.636], [0.541, 1.848, 21.304], [2.299, 5.841, 19.212], [3.895, 0.18, 17.363], [9.289, 3.26, 21.785], [4.066, 6.672, 19.171], [4.038, 1.849, 21.304], [5.794, 8.512, 21.777], [4.649, 5.645, 17.299], [4.044, 0.595, 22.887], [4.046, 9.628, 21.493], [7.594, 5.48, 17.633], [7.542, 1.627, 19.251], [0.541, 4.375, 21.494], [5.987, 5.615, 14.446], [4.105, 6.608, 11.058], [0.009, 2.488, 15.16], [10.23, 3.884, 13.834], [1.072, 0.505, 14.026], [6.385, 9.358, 14.323], [4.43, 2.743, 17.545], [1.144, 6.694, 11.981], [4.71, 1.496, 15.963], [4.22, 7.755, 13.779], [9.38, 8.217, 19.501], [2.891, 7.594, 12.384], [8.793, 9.447, 14.887], [0.96, 0.354, 16.666], [10.387, 9.394, 13.788], [5.868, 3.045, 15.456], [1.131, 8.098, 14.418], [10.592, 5.744, 17.4], [6.563, 3.875, 13.854], [2.945, 0.619, 13.158], [9.326, 9.454, 17.355], [1.083, 3.702, 12.465], [4.604, 0.414, 14.171]]}, "notes_on_the_results": {"known_limit": "Where our DFT code holds a lanthanide's 4f shell in the core, it uses pslibrary's PAW files with an added f projector. That projector was set by agreement with VASP, so a repeat in VASP isn't wholly independent. "}, "run_times": ["melt and quench of 2 cells with the learned potential PET-MAD, 64 runs (167 atoms): 2,183 to 5,127 s each on 4 vCPUs (AMD EPYC, Intel Xeon).", "r²SCAN relaxation in our DFT code, 128 runs (167 atoms): 126 to 1,354 s each on 16 vCPUs (AMD EPYC, Intel Xeon).", "HSE06 single point in our DFT code, 3 runs (167 atoms): 932 to 1,155 s each on 16 vCPUs (Intel Xeon)."]}